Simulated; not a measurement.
{"subject": "Segregation of O to the coincidence interface of Mo(110) with β-Si3N4(0001)", "series": ["Guests at the coincidence interface of Mo(110) with β-Si3N4(0001), in which the guest changes", "O at the interfaces of Mo (bcc), in which the other material or the faces that meet changes"], "method": "Plane-wave PAW r²SCAN, at a cutoff of 540 eV, with no spin–orbit coupling, zero-point energy or entropy. The periodic cell has 202 sites and one guest for every 1.05 nm² of the interface, 7.7 Å from its images. Its size is fixed, and its second interface, whose atoms are held, is 13.0 Å away across the Mo. The learned potential PET-MAD proposed forms at the interface from 108 starts. r²SCAN relaxed 8 of those forms, mostly the likeliest to be lowest. The perfect crystal, in a cell of 128 sites, was searched likewise. The starts had the guest both on sites and in holes, and an atom that it replaces goes to the perfect crystal. One of the forms at the interface came instead from our search for this guest's hops. A guest beside a vacancy wasn't tried, and a large one may lie lower there. Nor was it tried on the sites of the Si3N4 or inside that, where it may lie lower. Relaxations ran to 0.015 eV/Å, looser than the program's default, on 3 k-points with a Gaussian smearing of 0.25 eV. Each energy is a single point on 24 k-points, at a smearing of 0.15 eV, with a search for lower electronic states, extrapolated to no smearing. In those the program solves a few k-points and interpolates to the rest, which isn't its default, and the search's trials take a coarser mesh. The other cells' meshes are about as dense. The other methods are such single points on r²SCAN's lowest structures, scaled to their own volume of Mo: PBEsol (510 eV, lengths × 0.9932) and RPBE (510 eV, lengths × 1.008). Neighbours are an element's atoms up to 1.25 times as far as its nearest. A segregation energy is a form's energy less that of the guest's lowest form in the perfect crystal, so a negative one means that the interface binds it. Whether the guest would dissolve or precipitate isn't tested.", "known_errors": "In our tests on 6 cases at interfaces, twice the area moved the lowest segregation energy by 0.04 eV on average (8% of the mean size, and at most 0.11 eV), and the change in the work of separation by 0.07 eV on average (8% of the mean size, and at most 0.18 eV). Harder searches on other potentials found a form over 0.05 eV lower, in the bulk or at the interface, in none of 20 random cases, and on the faces in 4 of 20. None of those tests had a compound wire or SiO2. ", "lab_check": "Too few measurements could be compared to pass or fail our segregation energies at interfaces. Against the only one, a loosely measured enthalpy at Al's interface with Al₂O₃, r²SCAN bound the guest too weakly, by 57% of the measured size.", "clean_interface": {"method": "r²SCAN", "surface_cells_of_wire_and_partner": [15, 2], "angle_between_their_shortest_lattice_vectors_deg": 19.5, "wire_strain_percent": 0, "partner_principal_strains_percent": [3.6, 1.5], "wire_thickness_A": 13.0, "partner_thickness_A": 12.1, "wire_atoms_in_a_full_layer": 15, "wire_atoms_added_at_the_interface": 0, "wires_outer_layers": [{"atoms": 15, "spacing_from_the_partners_first_layer_A": 1.93}], "pairs_across_the_interface": {"Mo-N": {"shortest_A": 2.11, "within_2.7_A": {"pairs_per_nm2": 15.2, "mean_A": 2.3}}, "Mo-Si": {"shortest_A": 2.39, "within_3.18_A": {"pairs_per_nm2": 18.0, "mean_A": 2.68}}}, "work_of_separation_J_m2": 3.3, "parted_face": "The faces keep the interface's own arrangement or number of atoms, so they aren't both perfect.", "work_of_adhesion_against_a_perfect_face_J_m2": 3.16, "work_of_parting_one_layer_within_the_wire_J_m2": 5.85, "found_by": "learned potentials' searches over translations and the number of the wire's atoms, with the lowest forms relaxed in r²SCAN. The orientation and termination were chosen, and the interface was kept sharp."}, "doubts": ["Some of these results are doubtful; see the notes after them."], "in_the_perfect_crystal": [{"form": "interstitial", "r²SCAN": {"nearest_site_of_the_clean_cell_A": 1.61, "guest_to_neighbours_A": {"Mo": [1.93, 1.93, 2.07, 2.07]}, "guest_Voronoi_volume_A3": 9.9, "largest_move_of_the_host_A": 0.32, "guest_Bader_charge_e": -1.27, "guest_Hirshfeld_moment_muB": 0.0}, "PBEsol": {"guest_Hirshfeld_moment_muB": 0.0}, "RPBE": {"guest_Hirshfeld_moment_muB": 0.0}}, {"form": "in place of Mo", "r²SCAN": {"site_without_the_guest": {"neighbours": "14 Mo at a mean 2.91 Å", "Voronoi_volume_A3": 15.6}, "guest_off_that_site_A": 1.3, "guest_to_neighbours_A": {"Mo": [2.03, 2.18, 2.18, 2.19, 2.19]}, "guest_Voronoi_volume_A3": 13.4, "largest_move_of_the_host_A": 0.18, "guest_Bader_charge_e": -1.2, "guest_Hirshfeld_moment_muB": 0.0, "above_the_lowest_eV": 0.32}}], "at_the_interface": [{"form": "interstitial, on the plane", "such_places_per_nm2": 0.95, "r²SCAN": {"nearest_site_of_the_clean_cell_A": 1.37, "guest_to_neighbours_A": {"Si": [1.64], "Mo": [2.08, 2.12, 2.16]}, "guest_Voronoi_volume_A3": 11.3, "largest_move_of_the_host_A": 0.3, "guest_Bader_charge_e": -1.48, "guest_Hirshfeld_moment_muB": 0.0, "segregation_energy_eV": -3.07}, "PBEsol": {"guest_Hirshfeld_moment_muB": 0.0}, "RPBE": {"guest_Hirshfeld_moment_muB": 0.0}}, {"form": "interstitial, on the plane", "such_places_per_nm2": 0.95, "r²SCAN": {"nearest_site_of_the_clean_cell_A": 1.36, "guest_to_neighbours_A": {"Si": [1.63], "Mo": [2.02, 2.06, 2.34]}, "guest_Voronoi_volume_A3": 11.3, "largest_move_of_the_host_A": 0.31, "guest_Bader_charge_e": -1.48, "guest_Hirshfeld_moment_muB": 0.0, "segregation_energy_eV": -2.82}}, {"form": "interstitial, 0.7 Å from the plane, towards the Si3N4", "such_places_per_nm2": 0.95, "r²SCAN": {"nearest_site_of_the_clean_cell_A": 1.92, "guest_to_neighbours_A": {"Si": [1.69], "Mo": [2.07, 2.19]}, "guest_Voronoi_volume_A3": 13.6, "largest_move_of_the_host_A": 0.27, "guest_Bader_charge_e": -1.4, "guest_Hirshfeld_moment_muB": 0.0, "segregation_energy_eV": -2.81}}, {"form": "interstitial, 0.2 Å from the plane, towards the Si3N4", "such_places_per_nm2": 0.95, "r²SCAN": {"nearest_site_of_the_clean_cell_A": 1.87, "guest_to_neighbours_A": {"Mo": [1.95, 2.06, 2.1], "N": [2.49, 2.78], "Si": [2.52, 3.14]}, "guest_Voronoi_volume_A3": 13.8, "largest_move_of_the_host_A": 0.44, "guest_Bader_charge_e": -1.08, "guest_Hirshfeld_moment_muB": 0.0, "segregation_energy_eV": -2.76}}, {"form": "interstitial, 0.2 Å from the plane, towards the Si3N4", "such_places_per_nm2": 0.95, "r²SCAN": {"nearest_site_of_the_clean_cell_A": 1.94, "guest_to_neighbours_A": {"Mo": [2.02, 2.02, 2.02], "N": [2.66, 2.78, 2.87, 3.12], "Si": [2.69, 3.01, 3.08]}, "guest_Voronoi_volume_A3": 13.9, "largest_move_of_the_host_A": 0.19, "guest_Bader_charge_e": -1.1, "guest_Hirshfeld_moment_muB": 0.0, "segregation_energy_eV": -2.72}}, {"form": "interstitial, on the plane", "such_places_per_nm2": 0.95, "r²SCAN": {"nearest_site_of_the_clean_cell_A": 1.53, "guest_to_neighbours_A": {"Si": [1.65], "Mo": [2.04, 2.05, 2.35]}, "guest_Voronoi_volume_A3": 11.5, "largest_move_of_the_host_A": 0.28, "guest_Bader_charge_e": -1.47, "guest_Hirshfeld_moment_muB": 0.0, "segregation_energy_eV": -2.42}}], "lowest_form": {"segregation_energy_eV": {"r²SCAN": -3.07, "PBEsol": -2.64, "RPBE": -2.75}, "agreement": "The methods agree on the sign. In r²SCAN, PBEsol and RPBE the interface binds the guest. They span 0.43 eV, or 14% of the largest."}, "cohesion": {"method": "The cell is parted between its two materials by 13 Å of vacuum, with a dipole correction, and relaxed. The change in the work of separation is the guest's energy on the faces less that in its lowest form at the interface (Rice and Wang's measure), so a positive one strengthens it and a negative one embrittles it. This is ideal brittle parting, with no plasticity, and it matters only as far as the guest gathers there. r²SCAN relaxed 7 of the potential's forms on the faces. The two materials stay joined at the cell's second interface.", "lab_check": "This sort missed its lab check, of the sign of a guest's effect on adhesion. With the guest in the lowest form that counted on either face, r²SCAN (in some cases r²SCAN+rVV10) had the right sign in 12 of 13 cases where it lowers a measured adhesion, and in 6 of 11 where it raises one (3 of 11 before we found values on oxides' faces unsound, and stopped counting them). With the guest kept on the wire's face those were 9 of 13 and 9 of 11. Most of the measurements are loose, and a bare face can be far more reactive than a real one.", "doubts": ["Some of these results are doubtful; see the notes after them."], "with_the_guest_on_the_face_of_the_wire": {"form": "added, 1.2 Å beyond the outermost plane of the face of Mo", "r²SCAN": {"guest_to_neighbours_A": {"Mo": [2.03, 2.04, 2.05]}, "largest_move_of_the_host_A": 0.12, "guest_Bader_charge_e": -1.13, "guest_Hirshfeld_moment_muB": 0.0, "change_in_work_function_eV": 0.03, "segregation_energy_eV": -4.16}, "PBEsol": {"guest_Hirshfeld_moment_muB": 0.0}, "RPBE": {"guest_Hirshfeld_moment_muB": 0.0}, "change_in_work_of_separation_eV_per_guest": {"r²SCAN": -1.1, "PBEsol": -1.48, "RPBE": -1.38}}, "with_the_guest_on_the_face_of_the_other_material": {"form": "added, 1.0 Å beyond the outermost plane of the face of Si3N4", "r²SCAN": {"guest_to_neighbours_A": {"Si": [1.58]}, "largest_move_of_the_host_A": 0.65, "guest_Bader_charge_e": -1.21, "guest_Hirshfeld_moment_muB": 0.46, "change_in_work_function_eV": 1.35}, "PBEsol": {"guest_Hirshfeld_moment_muB": 0.4}, "RPBE": {"guest_Hirshfeld_moment_muB": 0.42}}, "notes_on_the_results": {"doubts": ["So its faces are metastable, and the value of a guest that disturbs them is unsure by up to about 0.9 eV.", "The bare Si3N4 is rough and soft. "]}}, "structure": {"about": "The lowest form at the interface, relaxed in r²SCAN, in Å, from the guest outwards. The interface is normal to z.", "cell": [[0.0, 7.718, 0.0], [-13.643, 0.0, 0.0], [-1.589, -1.195, 25.086]], "atoms": "O 0.00 0.00 0.00; Si -1.01 0.10 1.29; Mo 0.77 1.64 -1.02; Mo 1.51 -1.11 -0.98; Mo -1.30 -1.38 -1.03; N 0.10 0.09 2.57; N -2.02 -1.23 1.03; N -2.03 1.48 1.06; N 2.45 -0.97 0.96; Mo -2.10 1.44 -1.21; Si 1.87 -0.07 2.33; N 0.33 2.91 0.89; Mo -0.32 0.11 -3.24; Si -1.41 3.14 1.01; N 2.50 1.57 2.20; Mo 3.35 1.53 -0.92; Mo -0.29 -3.70 -1.09; Mo 2.40 0.11 -3.17; Si 1.41 2.96 2.28; Si -0.93 0.10 3.96; Si -2.52 -2.14 2.39; Si 3.01 -2.63 0.94; Si -3.79 1.24 0.99; Mo 0.58 -2.42 -3.28; Mo -3.87 -1.14 -1.01; Mo -1.20 2.70 -3.26; Mo -3.05 0.08 -3.23; Mo 4.24 -1.14 -0.91; Mo 1.52 2.68 -3.30; Mo 2.38 -3.66 -1.23; N -2.01 -1.29 3.86; N 2.35 -0.89 3.81; N -1.99 1.52 3.87; Mo -2.14 -2.48 -3.27; N -1.83 -3.73 2.47; N 0.48 2.98 3.80; N 2.50 -3.39 2.42; N -4.32 0.48 2.46; Mo -3.08 3.89 -0.97; Si 4.25 1.81 2.23; Si -1.28 3.14 3.87; Mo -4.91 1.43 -1.10; Mo 3.36 -2.43 -3.21; N 4.73 2.24 0.56; N 0.07 0.10 5.35; N -4.27 -2.33 2.31; N -4.43 2.96 0.79; N 4.76 -2.49 0.80; Si 3.07 -2.50 3.80; Si -3.75 1.34 3.87; Si 1.84 -0.05 5.25; N 5.07 0.28 2.44; Mo 0.60 1.41 -5.44; Mo -1.24 -1.17 -5.47; Mo 1.53 -1.16 -5.44; Mo -3.96 2.69 -3.25; Si 5.77 -0.05 0.91; Si -5.33 -0.96 2.46; Mo 4.23 2.67 -3.22; N 2.54 1.56 5.19; Mo -2.13 1.40 -5.46; Mo 5.13 0.13 -3.17; Si 1.49 2.98 5.22; Si -2.53 -2.12 5.29; Mo 6.07 1.39 -1.01; Mo -4.84 -2.49 -3.20; Mo 5.05 3.86 -0.85; N 4.84 -2.29 3.72; Mo 3.35 1.40 -5.45; N -4.49 2.93 3.78; N 4.78 2.64 3.72; Mo -5.77 0.11 -3.24; Mo -6.49 -1.17 -1.07; N -1.77 -3.72 5.30; N 2.56 -3.33 5.25; Si -4.94 -3.96 2.30; N -6.55 -1.16 1.23; Si 5.56 -0.67 3.82; Mo -0.30 3.99 -5.47; N -4.26 0.53 5.32; Si -0.93 0.14 6.78; Mo -3.97 -1.19 -5.46; Si 4.30 1.76 5.18; Mo -5.78 -3.79 -0.98; Mo 4.25 -1.16 -5.43; Si 6.45 -2.81 1.03; N -2.00 -1.27 6.71; N 2.33 -0.91 6.68; N -4.29 -2.30 5.25; Mo 2.43 3.98 -5.46; N -1.97 1.56 6.78; Mo 6.05 -2.44 -3.18; N 5.06 0.17 5.26; N 0.51 3.01 6.68; Mo -3.04 3.96 -5.47; Mo -4.87 1.39 -5.45; N -6.32 -0.87 3.89; Si -1.25 3.17 6.74; Si -5.33 -0.88 5.31; Mo -0.32 0.11 -7.65; Si 3.08 -2.50 6.70; Si -3.74 1.39 6.74; Si 5.88 -3.71 3.77; N -6.68 -3.71 2.41; Mo 2.41 0.10 -7.66; Mo 0.60 -2.47 -7.66; Mo 6.94 2.73 -3.20; N 0.08 0.14 8.19; Si -5.01 -3.91 5.21; Mo -1.24 2.68 -7.69; Mo -3.06 0.10 -7.67; Mo 6.05 1.40 -5.44; Mo 1.51 2.69 -7.68; Si 1.84 -0.06 8.12; Mo -2.14 -2.49 -7.68; Mo 5.15 3.98 -5.44; N 4.84 -2.30 6.68; N -4.50 2.98 6.66; N 4.82 2.58 6.64; N 2.55 1.56 8.12; Mo 3.34 -2.46 -7.66; Si 5.54 -0.68 6.72; Si 1.50 2.98 8.11; Si -2.50 -2.09 8.16; Mo -5.78 3.97 -5.45; Mo 6.96 -1.18 -5.43; Mo -3.96 2.66 -7.67; N -1.76 -3.69 8.18; Mo 4.24 2.68 -7.66; N 2.59 -3.35 8.14; Mo 5.15 0.11 -7.66; N -4.25 0.58 8.19; N -6.33 -0.82 6.73; Si 4.31 1.74 8.09; N -6.78 -3.76 5.22; Mo -4.88 -2.49 -7.67; N -4.28 -2.24 8.16; N 5.04 0.14 8.17; Mo -5.78 0.10 -7.68; Si 5.88 -3.72 6.66; Si -0.88 0.17 9.67; Si -5.32 -0.82 8.15; N -1.94 -1.20 9.54; N 2.35 -0.97 9.51; Mo -1.20 -1.23 -9.82; Mo 0.61 1.45 -9.85; N 0.47 3.01 9.53; Mo 1.52 -1.19 -9.84; Mo 6.05 -2.46 -7.66; N -1.97 1.58 9.77; Mo -2.14 1.39 -9.88; Si -5.00 -3.85 8.07; Si -1.29 3.20 9.66; Si 3.10 -2.55 9.62; Si -3.74 1.46 9.63; Mo 3.30 1.40 -9.88; Mo 6.96 2.68 -7.68; Mo -3.97 -1.25 -9.88; Mo -0.30 3.96 -9.96; Mo 4.23 -1.15 -9.89; N -4.42 3.05 9.48; Mo 2.41 4.00 -9.89; N 4.89 2.58 9.51; N 4.85 -2.32 9.66; N 0.21 0.18 11.06; Si 1.94 -0.11 10.95; Mo -4.87 1.36 -9.92; Mo -3.04 3.92 -9.99; Si 5.53 -0.69 9.67; N -6.76 -3.72 8.08; N 2.60 1.52 10.87; Si 1.49 2.90 10.94; Si -2.43 -1.95 11.03; N -6.35 -0.76 9.56; Mo 6.04 1.38 -9.89; N -1.89 -3.63 11.02; Mo -0.32 0.10 -11.82; Si 5.92 -3.71 9.56; Mo 5.14 4.00 -9.91; N 2.66 -3.50 11.02; Si 4.33 1.80 10.95; N -4.38 0.77 11.08; N -4.22 -2.14 11.04; Mo -5.79 3.95 -9.87; Mo 6.94 -1.18 -9.96; Si -5.38 -0.67 10.98; N 5.00 0.08 11.18; Mo -3.11 -0.12 -11.89; Mo 2.36 0.16 -12.07; Mo 0.68 -2.52 -12.19; Si -4.94 -3.79 10.87; Mo 1.43 2.64 -12.18; Mo -1.31 2.43 -12.26; Mo -2.03 -2.47 -12.16; Mo 3.31 -2.26 -12.09; Mo 4.16 2.72 -11.96; Mo -3.93 2.68 -12.14; Mo 5.14 0.20 -12.15; N -6.64 -3.64 10.87; Mo -5.02 -2.59 -12.16; Mo -5.78 0.16 -12.14; Mo 5.96 -2.51 -12.17; Mo 7.02 2.62 -12.02"}, "notes_on_the_results": {"doubts": ["Some forms at the interface were set aside, since their host stayed below the clean cell's energy without the guest. So that cell isn't its own lowest form."]}, "run_times": ["relaxations with the learned potential PET-MAD, which propose the guest's sites, 4 runs (128 to 202 atoms): 157 to 983 s each on 16 vCPUs (AMD EPYC).", "r²SCAN relaxation, 4 runs (128 to 129 atoms): 162 to 492 s each on 8 vCPUs (AMD EPYC).", "r²SCAN single point, with a search for lower electronic states, in the DFT code, 12 runs (128 to 203 atoms): 34 to 74 s each on one H200.", "PBEsol stresses of the perfect crystal, for its lattice, in the DFT code (1 atoms): 5 s on 16 vCPUs (AMD EPYC).", "PBEsol single point, with a search for lower electronic states, in the DFT code, 6 runs (128 to 203 atoms): 25 to 37 s each on one H200.", "RPBE stresses of the perfect crystal, for its lattice, in the DFT code (1 atoms): 4 s on 16 vCPUs (AMD EPYC).", "RPBE single point, with a search for lower electronic states, in the DFT code, 6 runs (128 to 203 atoms): 19 to 46 s each on one H200.", "r²SCAN relaxation, 2 runs (201 to 202 atoms): 231 to 550 s each on 16 vCPUs (AMD EPYC, Intel Xeon).", "r²SCAN relaxation, 16 runs (202 to 203 atoms): 14 to 24 s each on one H200.", "r²SCAN relaxation, 6 runs (202 to 203 atoms): 15 to 41 s each on one H100.", "r²SCAN single point, with a search for lower electronic states, in the DFT code, 2 runs (203 atoms): 122 to 188 s each on one H100.", "PBEsol single point, with a search for lower electronic states, in the DFT code (203 atoms): 62 s on one H100.", "RPBE single point, with a search for lower electronic states, in the DFT code (203 atoms): 71 s on one H100."]}